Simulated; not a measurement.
{"formula": "CaZrBi2", "space_group": "R-3m", "property": "optical response and colour of a metal", "method": {"name": "r²SCAN+rVV10", "program": "dft", "known_error": "In our tests on 21 metals, its reflectance near 633 nm missed the measured one by 4 percentage points in the median, but by 19 to 28 in copper, TiN and AuAl₂, and in an earlier test by 38 in VN."}, "notes": ["The spectrum is that of independent particles, without local fields or spin–orbit coupling. The free electrons' damping isn't calculated, but taken as 0.1 eV. The transitions between bands are smeared by 0.1 eV, and their lifetimes, which would smooth peaks and dips, are left out.", "A reflectance is a flat surface's at normal incidence, and the colour is that of its mirror reflection in daylight. They and ε are means over polarisations. The film is free-standing and has that mean ε, and the sunlight is AM1.5G. The sphere is far smaller than the wavelength, and a value for a range is a mean over photon energy. The dip is the lowest clear local minimum from 390 to 750 nm, and its place is only rough.", "The lowest plasmon is taken as the first energy at which ε₁ rises through zero with an ε₂ under 2, or under 5 if that zero is sharp. The strongest peak of energy loss can lie far higher. Over 8 eV ε₁ often grazes zero, so the plasmon can be many eV wide, and another zero could have counted. Its energy hasn't been tested against measurement."], "structure": {"cell": {"a": 4.288, "c": 22.284}, "sites": [["Ca", "3a", 0, 0, 0], ["Zr", "3b", 0, 0, 0.5], ["Bi", "6c", 0, 0, 0.2434]], "relaxed_in": "r²SCAN+rVV10", "starting_structure": "a calculated one from the Alexandria database"}, "values": {"unscreened_plasma_energy_of_free_electrons_eV": 2.58, "least_unscreened_plasma_energy_over_polarisations_eV": 2.11, "polarisation_of_plasmon_and_onset": "across c", "lowest_plasmon_eV": 14.72, "interband_onset_eV": null, "reflectance_percent": {"450 nm": 40, "550 nm": 34, "633 nm": 33, "650 nm": 33}, "permittivity_at_633_nm": {"ε1": 5.3, "ε2": 7.9}, "dip_in_reflectance": {"wavelength_nm": 580, "reflectance_percent": 32}, "interband_ε2": {"0.5 eV": 5.5, "0.75 eV": 20, "1 eV": 24, "1.25 eV": 24, "1.5 eV": 16, "2 eV": 7.9, "3 eV": 11, "5 eV": 9.9}, "colour_CIELAB": {"L*": 65, "a*": -1, "b*": -8, "C*": 8}, "sunlight_absorbed_by_an_opaque_piece_percent": 56, "daylight_through_a_10_nm_film_percent": 43, "width_of_hyperbolic_range_eV": 0.0, "absorption_of_a_small_sphere_in_water_um2_per_um3": {"400 to 700 nm": 13, "700 to 1350 nm": 6.8}, "mean_interband_ε2_from_800_to_2500_nm": 20}, "ground_state": {"method": "r²SCAN+rVV10", "program": "dft", "energy_above_hull_meV_per_atom": 0, "magnetic_order": "none"}, "notes_on_the_results": {"notes": ["The free electrons' plasma energy is 2.58 eV (2.8 across c and 2.1 along c). The plasmon is given for light polarised across c, where the crystal conducts best. That polarisation's ε₁ first rises through zero at 0.49 eV, but with an ε₂ of 12 that is too damped to count as a plasmon. The lowest zero that is sharp, or has little loss, is the plasmon at 14.72 eV.", "Up to 8 eV, the mean ε₂ of the transitions between bands has local peaks of 24 at 1.0 eV, 14 at 3.5 eV and 7.8 at 6.6 eV. For light polarised across c, the ε₂ of the transitions between bands is already over 1 at 0.3 eV, the lowest energy that is looked at, so no onset is given. A clear window, in which it stays under 1 just above the plasmon, is looked for only where the plasmon lies under 5 eV.", "At 633 nm, depending on the polarisation, it reflects 31% across c and 36% along c, a contrast of 5 points.", "Between 0.5 and 5 eV, a small sphere of it in water absorbs with its most prominent peak at 1.78 eV, where its cross-section for each volume is 17 μm² per μm³ and ε is −0.87 + 8.2i for the polarisation that absorbs most. By 5 eV that cross-section has risen further, to 54. The sphere's plasmon needs ε₁ near −3.5 and a small ε₂.", "From 1.31 eV to 1.81 eV, ε₁ is negative for one polarisation and positive for another, and that is the widest of several such stretches. But to count as hyperbolic it has to be larger in size than ε₂ in both, and no such range is 0.05 eV wide. Within that stretch it comes nearest at 1.56 eV, where ε is −7.4 + 14i across c and 9.3 + 11i along c.", "The remaining notes are on the crystal's structure and ground state.", "Spin–orbit coupling takes the ground state's density of states at the Fermi level from 0.21 to 0.26 per eV per atom."]}, "run_times": {"this_property": ["r²SCAN+rVV10 single point with independent-particle optics (4 atoms, 500 k-points, 70 bands, k·p interpolation between the k-points): 36 s on 4 vCPUs (AMD EPYC)."]}}